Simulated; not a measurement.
{"formula": "CaZrAs2", "space_group": "R-3m", "property": "band gap", "method": {"name": "HSE06, without phonons or spin–orbit coupling", "program": "dft", "known_error": "In our tests HSE06 closed several narrow gaps, of up to 0.3 eV, and an optical one of 0.75 eV. A zero can also be false where the real crystal has a lower symmetry."}, "structure": {"cell": {"a": 3.964, "c": 20.361}, "sites": [["Ca", "3a", 0, 0, 0], ["Zr", "3b", 0, 0, 0.5], ["As", "6c", 0, 0, 0.2421]], "relaxed_in": "r²SCAN", "starting_structure": "a calculated one from the Alexandria database"}, "values": {"band_gap_eV": 0.0}, "ground_state": {"method": "r²SCAN", "program": "dft", "energy_above_hull_meV_per_atom": 0, "band_gap_eV": 0.0, "magnetic_order": "none"}, "run_times": {"this_property": ["HSE06 single point with band energies (4 atoms, 196 k-points, bands at 2 k-points): 26 s on 16 vCPUs (Intel Xeon)."]}}